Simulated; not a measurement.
{"material": "Ti₃Ir on AlP(001)", "family": "metallic compounds on III–V and II–VI semiconductors", "design": {"semiconductor": "AlP", "face": "(001)", "contact": "Ti3Ir"}, "name": "Ti₃Ir on AlP(001)", "semiconductor": "AlP", "semiconductor_face": "(001)", "contact": "Ti3Ir", "contact_structure": "relaxed from COD 1537950", "contact_space_group": "Pm-3n", "spin": "none, so any magnetic order is left out", "terminating_element": null, "segregated_element": null, "method": "Periodic cells of alternating semiconductor and contact, each with two interfaces and its own orientation of the contact, which takes the strain. The learned potential PET-MAD chose each cell's endings and arrangement. Our DFT code then relaxed all but the semiconductor's middle in r²SCAN (PAW, 480 eV). A barrier joins r²SCAN's Fermi level to the bulk's HSE06 band edges through the electrostatic potential in that middle, with spin–orbit coupling in the valence edge. It and the interface energy are means of the cell's two interfaces. The interface energy is against the bulk semiconductor and the strained contact, whose strain energy is the learned potential's, at the chemical potentials given, which are in the middle of any range that is left free, and against the pure element for any added atoms. That with no reservoir has each cell at the potentials that favour it least, of those that the two crystals allow. A relaxation has settled once its forces are under 0.12 eV/Å and the next step promises under 0.03 eV, or once they are under 0.35 eV/Å and two steps have gained under 0.03 eV.", "check_against_measurements": {"summary": "This method failed its comparison with measurements on such contacts. Against 47 published barriers of cleanly laid contacts on III–V crystals, nearly all pure metals and two on an antimony-covered face, it was 0.30 eV off (root mean square), and 0.19 eV too low on average. The difference between two contacts on one crystal was 0.22 eV off, which is worse than the 0.17 eV of predicting none, though the difference between two semiconductors under one metal did beat that. These compounds, the ordered alloys and interface energies are unchecked. So these values are this method's, and aren't known to be a real contact's.", "properties": {}}, "notes": ["every interface is clean and at 0 K; the search lets the outer 3 to 4 Å of each crystal mix, which for a reactive metal can take up most or all of the contact, as that may be only 11 Å thick", "the search is short and can miss the lowest arrangement, and the barriers have no image lowering or band bending", "the k-mesh is shifted to leave out the zone's centre, so states at a band's very edge aren't sampled; a negative barrier means that the Fermi level lies in the band, and its size is rough", "VASP supplied the band edges' small steps from the k-mesh to the true extrema, and the spin–orbit shift"], "caution": "Some of these results are doubtful; see the notes after them.", "electron_barrier_eV": 0.24, "hole_barrier_eV": 2.02, "hse06_band_gap_eV": 2.26, "interface_energy_J_per_m2": 0.47, "interface_energy_with_no_reservoir_J_per_m2": 0.9, "values_are": "means over the cells", "cells_without_a_result": 0, "barrier_standard_error_eV": 0.14, "barrier_standard_error_is": "from the 0.14 eV by which such a contact's cells usually scatter", "chemical_potentials_against_the_elements_eV": {"Al": -0.75, "P": -0.75, "Ti": -0.41, "Ir": -1.24}, "cells": [{"contact_face": "(100)", "contact_strains_percent": [-2.0, -2.0], "area_angstrom2": 119.8, "formula": "Al64Ir30P72Ti91", "electron_barrier_eV": 0.24, "hole_barrier_eV": 2.02, "interface_energy_J_per_m2": 0.47, "depth_of_the_deepest_atom_whose_bonding_differs_from_the_bulks_angstrom": 4.2, "k_mesh": [2, 2, 1], "largest_force_eV_per_angstrom": 0.097, "relaxation_settled": true, "thickest_mixed_layer_angstrom": 3.3, "contact_atoms": 121, "contact_atoms_over_3.6_angstrom_from_the_semiconductors": 71, "structure_from_the_learned_potential": {"lattice_angstrom": [[7.738, 7.738, 0.0], [-7.738, 7.738, 0.0], [0.027, 5.665, 38.067]], "species": ["Ti", "Ti", "Ir", "Ir", "Ir", "Ti", "Ti", "Ti", "Ti", "Ir", "Ir", "Ti", "Ti", "Ti", "Ti", "Ti", "Ti", "Ti", "Ti", "Ti", "P", "Ir", "Ti", "Ti", "Ti", "Ti", "Ir", "Ti", "Ti", "Ir", "Ti", "Ir", "Ti", "Ti", "P", "Ir", "P", "P", "P", "P", "Ti", "P", "P", "Al", "Ti", "Ti", "Al", "Al", "Al", "Al", "Al", "Al", "Al", "P", "P", "P", "P", "P", "P", "P", "P", "Al", "Al", "Al", "Al", "Al", "Al", "Al", "Al", "P", "P", "P", "P", "P", "P", "P", "P", "Al", "Al", "Al", "Al", "Al", "Al", "Al", "Al", "P", "P", "P", "P", "P", "P", "P", "P", "Al", "Al", "Al", "Al", "Al", "Al", "Al", "Al", "P", "P", "P", "P", "P", "P", "P", "P", "Al", "Al", "Al", "Al", "Al", "Al", "Al", "Al", "P", "P", "P", "P", "P", "P", "P", "P", "Al", "Al", "Al", "Al", "Al", "Al", "Al", "Al", "P", "P", "P", "P", "P", "P", "P", "P", "Al", "Al", "Al", "Al", "Al", "Al", "Al", "Al", "P", "P", "P", "P", "P", "P", "P", "P", "Al", "Al", "Al", "Al", "Al", "Al", "Ti", "Al", "Al", "P", "P", "P", "Ti", "P", "P", "Ti", "Ti", "P", "P", "Ti", "Ti", "Ti", "Ti", "Ir", "Ti", "Ti", "Ir", "Ir", "Ir", "Ir", "Ti", "Ti", "Ti", "Ti", "P", "Ti", "Ti", "Ti", "Ti", "Ti", "Ti", "Ti", "Ti", "Ti", "Ti", "Ir", "Ir", "Ir", "Ir", "Ir", "Ti", "Ti", "Ti", "Ti", "Ti", "Ti", "Ti", "Ti", "Ti", "Ti", "Ir", "Ir", "Ir", "Ir", "Ir", "Ti", "Ti", "Ti", "Ti", "Ti", "Ti", "Ti", "Ti", "Ti", "Ti", "Ti", "Ti", "Ti", "Ti", "Ti", "Ti", "Ti", "Ti", "Ti", "Ti", "Ir", "Ir", "Ir", "Ir", "Ir", "Ti", "Ti", "Ti", "Ti", "Ti", "Ti", "Ti", "Ti", "Ti", "Ti"], "cartesian_positions_angstrom": [[3.33, 7.744, -14.423], [-6.716, 8.414, -14.385], [5.281, 5.712, -14.355], [0.684, 7.346, -14.353], [-0.88, 2.698, -14.351], [-2.079, 6.933, -14.329], [1.719, 3.071, -14.274], [4.192, 10.074, -14.367], [-1.369, 9.263, -14.325], [2.224, 11.965, -14.305], [-4.057, 8.825, -14.262], [-2.782, 4.64, -14.274], [0.278, 13.826, -14.238], [-0.616, 11.514, -14.226], [2.597, 5.347, -14.039], [1.48, 9.701, -13.171], [6.149, 8.067, -13.087], [-0.09, 5.159, -13.029], [-4.771, 6.474, -13.001], [-3.452, 10.976, -12.748], [4.278, 6.56, -12.365], [3.861, 8.915, -12.022], [-0.472, 7.806, -11.982], [-5.454, 8.958, -11.846], [-1.497, 12.854, -11.808], [-1.601, 3.056, -11.839], [0.411, 14.984, -11.757], [1.065, 12.351, -11.748], [-2.919, 8.367, -11.697], [-2.321, 5.698, -11.701], [3.487, 11.526, -11.698], [-0.912, 10.297, -11.621], [1.982, 7.054, -11.592], [1.498, 3.828, -11.347], [1.263, 9.653, -10.83], [3.716, 5.074, -10.716], [-4.367, 6.346, -10.616], [-0.024, 5.75, -10.537], [0.085, 1.678, -10.511], [-4.073, 10.386, -10.329], [5.674, 7.708, -10.397], [4.361, 9.913, -9.962], [-0.178, 13.68, -9.874], [-2.047, 9.718, -9.218], [0.15, 8.007, -9.3], [0.117, 11.325, -9.258], [-2.065, 5.748, -9.188], [2.134, 5.738, -8.998], [5.305, 5.473, -8.913], [1.86, 1.984, -8.851], [-5.79, 5.887, -8.838], [2.417, 9.679, -8.692], [-1.438, 1.965, -8.633], [-1.944, 7.71, -7.745], [5.781, 7.613, -7.594], [1.926, 7.674, -7.507], [-1.894, 11.445, -7.502], [1.954, 11.664, -7.47], [-1.887, 3.986, -7.543], [1.861, 3.912, -7.486], [-5.793, 7.794, -7.49], [-0.017, -0.019, -6.162], [-0.012, 3.897, -6.104], [-3.8, 3.872, -6.129], [-3.823, 7.75, -6.177], [3.84, 3.854, -6.156], [3.899, 7.739, -6.144], [-0.067, 7.735, -6.158], [0.003, 11.603, -6.087], [0.0, 1.935, -4.788], [0.0, 5.804, -4.788], [-3.869, 5.804, -4.788], [-3.869, 9.673, -4.788], [3.869, 5.804, -4.788], [3.869, 9.673, -4.788], [0.0, 9.673, -4.788], [0.0, 13.542, -4.788], [1.935, 13.542, -3.42], [1.935, 1.935, -3.42], [5.804, 9.673, -3.42], [-1.935, 5.804, -3.42], [-1.935, 9.673, -3.42], [-1.935, 13.542, -3.42], [1.935, 5.804, -3.42], [1.935, 9.673, -3.42], [-5.804, 7.738, -2.052], [1.935, 3.869, -2.052], [-1.935, 3.869, -2.052], [-1.935, 7.738, -2.052], [-1.935, 11.608, -2.052], [5.804, 7.738, -2.052], [1.935, 7.738, -2.052], [1.935, 11.608, -2.052], [-3.869, 3.869, -0.684], [-3.869, 7.738, -0.684], [0.0, 0.0, -0.684], [0.0, 3.869, -0.684], [0.0, 7.738, -0.684], [0.0, 11.608, -0.684], [3.869, 3.869, -0.684], [3.869, 7.738, -0.684], [-3.869, 5.804, 0.684], [-3.869, 9.673, 0.684], [0.0, 1.935, 0.684], [0.0, 5.804, 0.684], [0.0, 9.673, 0.684], [0.0, 13.542, 0.684], [3.869, 5.804, 0.684], [3.869, 9.673, 0.684], [5.804, 9.673, 2.052], [-1.935, 5.804, 2.052], [-5.804, 5.804, 2.052], [1.935, 1.935, 2.052], [1.935, 5.804, 2.052], [1.935, 9.673, 2.052], [-1.935, 9.673, 2.052], [5.804, 5.804, 2.052], [-1.935, 3.869, 3.42], [-1.935, 7.738, 3.42], [-5.804, 7.738, 3.42], [1.935, 3.869, 3.42], [1.935, 7.738, 3.42], [1.935, 11.608, 3.42], [-1.935, 11.608, 3.42], [5.804, 7.738, 3.42], [0.0, 0.0, 4.788], [0.0, 3.869, 4.788], [-3.869, 3.869, 4.788], [-3.869, 7.738, 4.788], [3.869, 3.869, 4.788], [3.869, 7.738, 4.788], [0.0, 7.738, 4.788], [0.0, 11.608, 4.788], [-0.127, 1.929, 6.149], [-0.065, 5.824, 6.197], [-3.817, 5.792, 6.22], [-3.794, 9.65, 6.124], [3.855, 5.829, 6.172], [3.839, 9.68, 6.184], [0.064, 9.666, 6.162], [0.027, 13.541, 6.168], [-5.829, 9.644, 7.278], [1.888, 5.903, 7.498], [-1.844, 9.612, 7.502], [1.965, 13.502, 7.522], [5.818, 5.809, 7.499], [1.953, 9.647, 7.586], [5.698, 9.673, 7.617], [-1.931, 5.828, 7.694], [1.939, 3.826, 8.561], [-5.82, 7.798, 8.738], [-1.855, 11.563, 8.806], [5.574, 7.683, 8.96], [1.974, 11.602, 9.031], [-1.731, 7.809, 9.048], [-2.026, 3.839, 9.142], [1.884, 7.74, 9.142], [3.839, 4.132, 9.872], [-3.839, 8.241, 9.968], [7.644, 7.805, 9.974], [0.172, 3.763, 10.055], [-0.063, 11.722, 10.322], [3.781, 6.871, 10.559], [2.153, 9.662, 10.69], [-4.003, 4.166, 10.793], [0.007, 7.837, 10.989], [0.808, 5.479, 11.438], [-3.932, 6.441, 11.415], [0.282, 1.89, 11.484], [-2.164, 2.353, 11.55], [-0.153, 13.726, 11.489], [-4.001, 10.021, 11.546], [-6.044, 7.616, 12.043], [-1.622, 5.842, 12.13], [0.204, 10.224, 12.225], [3.793, 8.691, 12.228], [3.091, 4.647, 12.312], [2.655, 10.897, 13.303], [6.36, 7.089, 13.353], [0.304, 3.987, 13.457], [-0.869, 8.264, 13.458], [-3.511, 7.957, 13.414], [-2.514, 10.363, 13.447], [-5.449, 9.888, 13.486], [-2.369, 3.762, 13.544], [3.705, 6.746, 13.574], [0.768, 12.983, 13.553], [1.756, 8.678, 13.581], [-4.424, 5.56, 13.615], [1.012, 6.336, 13.697], [-0.426, 1.65, 13.83], [-2.359, 12.695, 13.989], [4.574, 9.141, 14.616], [0.0, 10.716, 14.71], [-6.284, 7.469, 14.704], [-1.661, 6.026, 14.763], [2.956, 4.408, 14.839], [4.882, 6.442, 16.059], [-4.349, 9.455, 15.907], [1.828, 12.533, 16.106], [0.269, 7.986, 16.104], [-1.279, 3.307, 16.085], [6.84, 8.29, 16.082], [-2.398, 11.419, 16.082], [-3.965, 6.77, 16.029], [2.23, 9.875, 16.042], [0.652, 5.218, 16.083], [-0.502, 13.342, 15.966], [-2.009, 8.764, 15.967], [-3.595, 4.032, 16.083], [2.599, 7.185, 16.116], [1.078, 2.484, 16.131], [4.521, 9.118, 17.334], [2.973, 4.437, 17.346], [-6.29, 7.518, 17.314], [-0.113, 10.676, 17.352], [-1.656, 6.023, 17.334], [3.757, 6.79, 18.626], [-5.519, 9.864, 18.611], [0.672, 12.974, 18.61], [-0.878, 8.339, 18.611], [-2.431, 3.671, 18.63], [-0.501, 1.741, 18.651], [-2.051, 12.599, 18.594], [-3.583, 7.944, 18.565], [2.605, 11.026, 18.647], [1.043, 6.398, 18.635], [6.474, 7.176, 18.572], [-2.812, 10.269, 18.57], [-4.353, 5.617, 18.636], [1.828, 8.729, 18.636], [0.267, 4.069, 18.637], [4.538, 9.083, 19.929], [2.988, 4.463, 19.887], [-6.281, 7.56, 19.887], [-0.117, 10.672, 19.906], [-1.669, 5.987, 19.901], [4.901, 6.406, 21.189], [-4.348, 9.507, 21.156], [1.826, 12.594, 21.202], [0.285, 7.947, 21.169], [-1.289, 3.251, 21.23], [6.83, 8.331, 21.196], [-2.421, 11.44, 21.176], [-3.958, 6.785, 21.157], [2.224, 9.876, 21.218], [0.669, 5.212, 21.18], [-0.501, 13.375, 21.158], [-2.023, 8.721, 21.153], [-3.6, 4.033, 21.21], [2.603, 7.159, 21.205], [1.059, 2.534, 21.223], [4.451, 9.108, 22.57], [3.003, 4.445, 22.458], [-6.32, 7.584, 22.397], [-0.067, 10.68, 22.437], [-1.621, 5.977, 22.421]]}, "structure_relaxed_in_r2scan": {"lattice_angstrom": [[7.738, 7.738, 0.0], [-7.738, 7.738, 0.0], [-0.004, 5.678, 38.052]], "species": ["Ti", "Ti", "Ir", "Ir", "Ir", "Ti", "Ti", "Ti", "Ti", "Ir", "Ir", "Ti", "Ti", "Ti", "Ti", "Ti", "Ti", "Ti", "Ti", "Ti", "P", "Ir", "Ti", "Ti", "Ti", "Ti", "Ir", "Ti", "Ti", "Ir", "Ti", "Ir", "Ti", "Ti", "P", "Ir", "P", "P", "P", "P", "Ti", "P", "P", "Al", "Ti", "Ti", "Al", "Al", "Al", "Al", "Al", "Al", "Al", "P", "P", "P", "P", "P", "P", "P", "P", "Al", "Al", "Al", "Al", "Al", "Al", "Al", "Al", "P", "P", "P", "P", "P", "P", "P", "P", "Al", "Al", "Al", "Al", "Al", "Al", "Al", "Al", "P", "P", "P", "P", "P", "P", "P", "P", "Al", "Al", "Al", "Al", "Al", "Al", "Al", "Al", "P", "P", "P", "P", "P", "P", "P", "P", "Al", "Al", "Al", "Al", "Al", "Al", "Al", "Al", "P", "P", "P", "P", "P", "P", "P", "P", "Al", "Al", "Al", "Al", "Al", "Al", "Al", "Al", "P", "P", "P", "P", "P", "P", "P", "P", "Al", "Al", "Al", "Al", "Al", "Al", "Al", "Al", "P", "P", "P", "P", "P", "P", "P", "P", "Al", "Al", "Al", "Al", "Al", "Al", "Ti", "Al", "Al", "P", "P", "P", "Ti", "P", "P", "Ti", "Ti", "P", "P", "Ti", "Ti", "Ti", "Ti", "Ir", "Ti", "Ti", "Ir", "Ir", "Ir", "Ir", "Ti", "Ti", "Ti", "Ti", "P", "Ti", "Ti", "Ti", "Ti", "Ti", "Ti", "Ti", "Ti", "Ti", "Ti", "Ir", "Ir", "Ir", "Ir", "Ir", "Ti", "Ti", "Ti", "Ti", "Ti", "Ti", "Ti", "Ti", "Ti", "Ti", "Ir", "Ir", "Ir", "Ir", "Ir", "Ti", "Ti", "Ti", "Ti", "Ti", "Ti", "Ti", "Ti", "Ti", "Ti", "Ti", "Ti", "Ti", "Ti", "Ti", "Ti", "Ti", "Ti", "Ti", "Ti", "Ir", "Ir", "Ir", "Ir", "Ir", "Ti", "Ti", "Ti", "Ti", "Ti", "Ti", "Ti", "Ti", "Ti", "Ti"], "cartesian_positions_angstrom": [[3.345, 7.724, -14.428], [-6.689, 8.366, -14.486], [5.305, 5.669, -14.319], [0.709, 7.345, -14.352], [-0.819, 2.703, -14.337], [-2.082, 6.92, -14.361], [1.775, 3.051, -14.366], [4.24, 10.065, -14.392], [-1.333, 9.248, -14.349], [2.246, 11.962, -14.292], [-4.051, 8.807, -14.261], [-2.78, 4.643, -14.322], [0.281, 13.784, -14.217], [-0.585, 11.487, -14.19], [2.612, 5.328, -14.037], [1.555, 9.724, -13.138], [6.2, 8.088, -13.056], [-0.083, 5.182, -13.008], [-4.785, 6.465, -12.998], [-3.428, 10.947, -12.75], [4.29, 6.557, -12.364], [3.952, 8.915, -12.062], [-0.436, 7.829, -12.08], [-5.544, 8.951, -11.893], [-1.517, 12.797, -11.734], [-1.572, 3.098, -11.923], [0.439, 14.945, -11.816], [1.104, 12.375, -11.714], [-2.917, 8.342, -11.786], [-2.317, 5.744, -11.69], [3.531, 11.515, -11.775], [-0.907, 10.306, -11.612], [1.986, 7.075, -11.592], [1.498, 3.841, -11.342], [1.218, 9.568, -10.826], [3.721, 5.06, -10.716], [-4.384, 6.303, -10.633], [-0.052, 5.792, -10.573], [0.035, 1.707, -10.492], [-4.098, 10.373, -10.346], [5.701, 7.699, -10.352], [4.297, 9.918, -9.976], [-0.213, 13.697, -9.86], [-2.048, 9.72, -9.247], [0.143, 7.976, -9.294], [0.098, 11.344, -9.259], [-2.079, 5.759, -9.187], [2.148, 5.791, -9.003], [5.285, 5.481, -8.879], [1.838, 1.968, -8.879], [-5.816, 5.863, -8.859], [2.348, 9.673, -8.694], [-1.525, 2.014, -8.652], [-1.974, 7.725, -7.741], [5.796, 7.645, -7.584], [1.916, 7.669, -7.472], [-1.919, 11.423, -7.497], [1.954, 11.661, -7.457], [-1.873, 4.016, -7.522], [1.873, 3.907, -7.515], [-5.788, 7.784, -7.502], [-0.013, -0.013, -6.18], [0.012, 3.895, -6.118], [-3.797, 3.87, -6.143], [-3.834, 7.749, -6.19], [3.83, 3.855, -6.172], [3.901, 7.736, -6.163], [-0.075, 7.743, -6.172], [-0.007, 11.599, -6.104], [0.0, 1.935, -4.788], [0.0, 5.804, -4.788], [-3.869, 5.804, -4.788], [-3.869, 9.673, -4.788], [3.869, 5.804, -4.788], [3.869, 9.673, -4.788], [0.0, 9.673, -4.788], [0.0, 13.542, -4.788], [1.935, 13.542, -3.42], [1.935, 1.935, -3.42], [5.804, 9.673, -3.42], [-1.935, 5.804, -3.42], [-1.935, 9.673, -3.42], [-1.935, 13.542, -3.42], [1.935, 5.804, -3.42], [1.935, 9.673, -3.42], [-5.804, 7.738, -2.052], [1.935, 3.869, -2.052], [-1.935, 3.869, -2.052], [-1.935, 7.738, -2.052], [-1.935, 11.608, -2.052], [5.804, 7.738, -2.052], [1.935, 7.738, -2.052], [1.935, 11.608, -2.052], [-3.869, 3.869, -0.684], [-3.869, 7.738, -0.684], [0.0, 0.0, -0.684], [0.0, 3.869, -0.684], [0.0, 7.738, -0.684], [0.0, 11.608, -0.684], [3.869, 3.869, -0.684], [3.869, 7.738, -0.684], [-3.869, 5.804, 0.684], [-3.869, 9.673, 0.684], [0.0, 1.935, 0.684], [0.0, 5.804, 0.684], [0.0, 9.673, 0.684], [0.0, 13.542, 0.684], [3.869, 5.804, 0.684], [3.869, 9.673, 0.684], [5.804, 9.673, 2.052], [-1.935, 5.804, 2.052], [-5.804, 5.804, 2.052], [1.935, 1.935, 2.052], [1.935, 5.804, 2.052], [1.935, 9.673, 2.052], [-1.935, 9.673, 2.052], [5.804, 5.804, 2.052], [-1.935, 3.869, 3.42], [-1.935, 7.738, 3.42], [-5.804, 7.738, 3.42], [1.935, 3.869, 3.42], [1.935, 7.738, 3.42], [1.935, 11.608, 3.42], [-1.935, 11.608, 3.42], [5.804, 7.738, 3.42], [0.0, 0.0, 4.788], [0.0, 3.869, 4.788], [-3.869, 3.869, 4.788], [-3.869, 7.738, 4.788], [3.869, 3.869, 4.788], [3.869, 7.738, 4.788], [0.0, 7.738, 4.788], [0.0, 11.608, 4.788], [-0.122, 1.923, 6.147], [-0.06, 5.824, 6.172], [-3.817, 5.794, 6.21], [-3.805, 9.651, 6.121], [3.866, 5.831, 6.165], [3.849, 9.682, 6.173], [0.08, 9.67, 6.144], [0.042, 13.547, 6.166], [-5.832, 9.629, 7.314], [1.885, 5.918, 7.49], [-1.836, 9.62, 7.479], [1.981, 13.528, 7.554], [5.835, 5.834, 7.509], [1.964, 9.66, 7.593], [5.701, 9.681, 7.63], [-1.919, 5.816, 7.689], [1.93, 3.844, 8.534], [-5.812, 7.799, 8.811], [-1.843, 11.573, 8.779], [5.562, 7.707, 8.973], [1.974, 11.612, 9.005], [-1.704, 7.815, 8.991], [-1.99, 3.842, 9.128], [1.894, 7.747, 9.116], [3.841, 4.096, 9.835], [-3.768, 8.245, 9.973], [7.6, 7.839, 10.021], [0.193, 3.759, 10.078], [-0.05, 11.673, 10.316], [3.745, 6.875, 10.598], [2.162, 9.668, 10.675], [-3.954, 4.124, 10.787], [-0.01, 7.859, 10.952], [0.82, 5.502, 11.433], [-3.896, 6.394, 11.354], [0.384, 1.914, 11.535], [-2.172, 2.276, 11.667], [-0.23, 13.7, 11.459], [-3.993, 10.036, 11.518], [-6.03, 7.521, 11.887], [-1.596, 5.848, 12.127], [0.233, 10.214, 12.249], [3.71, 8.682, 12.259], [3.095, 4.627, 12.262], [2.632, 10.97, 13.368], [6.29, 7.032, 13.362], [0.284, 4.024, 13.552], [-0.873, 8.252, 13.39], [-3.533, 7.951, 13.413], [-2.581, 10.296, 13.467], [-5.527, 9.849, 13.362], [-2.359, 3.8, 13.534], [3.677, 6.727, 13.564], [0.833, 13.024, 13.472], [1.727, 8.728, 13.683], [-4.33, 5.604, 13.642], [1.033, 6.351, 13.738], [-0.445, 1.616, 13.838], [-2.409, 12.63, 14.024], [4.596, 9.154, 14.583], [-0.028, 10.79, 14.665], [-6.287, 7.418, 14.634], [-1.634, 6.057, 14.748], [2.918, 4.342, 14.768], [4.871, 6.428, 16.057], [-4.379, 9.417, 15.855], [1.834, 12.547, 16.087], [0.268, 7.984, 16.143], [-1.264, 3.329, 16.092], [6.824, 8.272, 16.05], [-2.43, 11.398, 16.089], [-3.969, 6.78, 16.005], [2.217, 9.87, 16.037], [0.651, 5.214, 16.085], [-0.511, 13.354, 15.972], [-2.021, 8.754, 15.932], [-3.601, 4.032, 16.082], [2.587, 7.16, 16.126], [1.059, 2.438, 16.114], [4.51, 9.131, 17.292], [2.962, 4.388, 17.321], [-6.323, 7.508, 17.283], [-0.114, 10.681, 17.297], [-1.652, 6.022, 17.328], [3.749, 6.784, 18.612], [-5.524, 9.844, 18.593], [0.657, 12.978, 18.594], [-0.884, 8.335, 18.587], [-2.435, 3.667, 18.619], [-0.51, 1.724, 18.65], [-2.06, 12.586, 18.588], [-3.607, 7.923, 18.523], [2.613, 11.035, 18.612], [1.049, 6.378, 18.616], [6.454, 7.174, 18.561], [-2.8, 10.256, 18.534], [-4.382, 5.628, 18.602], [1.823, 8.735, 18.63], [0.261, 4.044, 18.655], [4.526, 9.096, 19.911], [2.997, 4.455, 19.878], [-6.287, 7.569, 19.88], [-0.119, 10.684, 19.885], [-1.696, 5.983, 19.896], [4.894, 6.423, 21.175], [-4.35, 9.501, 21.128], [1.812, 12.601, 21.194], [0.282, 7.955, 21.116], [-1.294, 3.238, 21.251], [6.825, 8.326, 21.193], [-2.421, 11.436, 21.162], [-3.973, 6.774, 21.147], [2.21, 9.882, 21.205], [0.664, 5.198, 21.172], [-0.505, 13.366, 21.138], [-2.02, 8.721, 21.155], [-3.591, 4.026, 21.193], [2.589, 7.157, 21.151], [1.063, 2.525, 21.244], [4.46, 9.127, 22.564], [3.0, 4.456, 22.458], [-6.327, 7.573, 22.428], [-0.064, 10.659, 22.456], [-1.619, 5.972, 22.442]]}}], "notes_on_the_results": {"notes": ["in cell 1 the two interfaces together are rich in the semiconductor's anions, as the search could choose among a face's endings and add atoms; a real contact with fewer to draw on could have another barrier", "in its cell the two crystals have mixed, so the interface isn't abrupt: the barrier there is that of the mixed layer found, and not of the contact's own crystal and face, and the interface energy includes the heat of that reaction, as far as this thin cell and short search let it go", "the search could add or remove atoms at the chemical potentials given, as if from a reservoir, and the interface energy includes what that gained; had the two crystals been their only source, with pure elements left over, the same cells would give 0.90 J/m², or less if those elements reacted in turn"]}, "run_times": ["structure search with the learned potential PET-MAD (257 atoms): 1,378 s on 16 vCPUs (AMD EPYC).", "r²SCAN relaxation in our DFT code (257 atoms): 304 s on 60 vCPUs (AMD EPYC).", "r²SCAN single point in our DFT code (257 atoms): 271 s on 60 vCPUs (AMD EPYC)."]}